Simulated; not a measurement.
{"formula": "EuYPd2", "space_group": "Amm2", "property": "relaxed structure and formation energy", "method": {"name": "r²SCAN", "program": "dft", "known_error": "On alloys and other crystals with few anions or none in our tests, it missed measured formation enthalpies by 0.05 eV per atom and volumes by 1.5% on average. Its competing phases and elements may have used any of our builds. Put on one zero, their energies agreed within 0.13 meV per atom in nine of ten, but about one magnetic run in fifty ended in another state."}, "notes": ["A learned potential took the relaxation's first steps, and DFT finished it. No distortion of lower symmetry was looked for, except any that an order of spins or orbitals brings, so the crystal may be unstable against one.", "The hull is built from a list of measured and predicted phases of these elements, in the same method. Most of those were relaxed by a learned potential and then loosely by DFT, which in a few left the potential's cell as it was.", "In our tests the cohesive energies of 22 transition metals missed by 0.4 eV per atom on average, and a compound carries its elements' errors in proportion.", "The states at the Fermi level are averaged over about 0.1 eV.", "A label such as Pd1 counts that element's sites, in the structure's order.", "r²SCAN puts Eu's filled 4f levels too high, which narrows the gap of a compound of divalent Eu or closes it, and its volume can be 5% too small. It also binds trivalent Eu too weakly, by about 0.6 eV for each Eu atom beyond its usual error, in our test against measurement.", "r²SCAN can choose the wrong magnetic order in a metal."], "caution": "Some of these results are doubtful; see the notes after them.", "values": {"formation_energy_eV_per_atom": -0.789, "energy_above_hull_meV_per_atom": 26, "cohesive_energy_eV_per_atom": 4.41, "band_gap_eV": 0.0, "states_at_fermi_level_per_eV_per_atom": 0.68, "unenhanced_sommerfeld_coefficient_mJ_per_K2_per_mol_of_atoms": 1.61, "density_g_per_cm3": 8.02, "volume_Å3_per_atom": 23.47, "magnetic_order": "antiferromagnetic", "kind_of_order_is_decided_in_this_method": false, "net_moment_μB_per_formula_unit": 0.0, "dimensions_of_bonding": 3, "is_polar": true, "nearest_neighbours_Å": {"Pd–Pd": 2.86, "Eu–Pd": 3.0, "Y–Pd": 3.0}, "neighbours": {"Eu": "7 Pd (1 at 3.00, 4 at 3.02 and 2 at 3.13 Å) and 6 Y (2 at 3.74 and 4 at 3.83 Å)", "Y": "7 Pd (4 at 3.00, 2 at 3.05 and 1 at 3.11 Å) and 6 Eu (2 at 3.74 and 4 at 3.83 Å)", "Pd1": "2 Pd at 2.86 Å, 3 Eu (1 at 3.00 and 2 at 3.13 Å) and 4 Y at 3.00 Å", "Pd2": "2 Pd at 2.86 Å, 4 Eu at 3.02 Å and 3 Y (2 at 3.05 and 1 at 3.11 Å)"}, "shortest_distances_of_other_pairs_Å": {"Eu–Eu": 3.88, "Y–Y": 3.88}, "lowest_mixture_of_other_formulas": [{"formula": "EuPd", "space_group": "Cmcm", "share_of_atoms": 0.5, "formation_energy_eV_per_atom": -0.709, "structure_is_from": "the Materials Project"}, {"formula": "YPd", "space_group": "Cmcm", "share_of_atoms": 0.5, "formation_energy_eV_per_atom": -0.921, "structure_is_from": "the Materials Project"}], "energy_above_that_mixture_meV_per_atom": 26}, "structure": {"cell": {"a": 4.441, "b": 3.876, "c": 10.91}, "sites": [["Eu", "2a", 0, 0, 0], ["Y", "2b", 0.5, 0, 0.276], ["Pd", "2a", 0, 0, 0.7254], ["Pd", "2b", 0.5, 0, 0.5607]], "relaxed_in": "r²SCAN", "before_relaxation": {"source": "a calculated one from the Open Quantum Materials Database", "space_group": "Amm2", "cell": {"a": 4.51, "b": 3.823, "c": 10.805}, "sites": [["Eu", "2a", 0, 0, 0], ["Y", "2b", 0.5, 0, 0.2736], ["Pd", "2a", 0, 0, 0.7243], ["Pd", "2b", 0.5, 0, 0.5544]]}}, "notes_on_the_results": {"notes": ["The formation energy is relative to distorted bcc Eu (antiferromagnetic in r²SCAN), hcp Y (ferromagnetic in r²SCAN, unlike the real metal; the moments lower that metal by about 40 meV per Y atom) and fcc Pd (ferromagnetic in r²SCAN, unlike the real metal; the moments lower that metal by about 10 meV per Pd atom).", "Another structure of this formula, one from Alexandria in space group P4/mmm, lies 8 meV per atom below the crystal. That structure has a formation energy of −0.798 eV per atom and 22.5 Å³ per atom, and is listed with 4 atoms in its primitive cell. On its own mesh of k-points, that structure's gap is zero in r²SCAN.", "The relaxed crystal is itself among the listed phases, one from OQMD.", "The magnetic order is undecided, since the lowest states are too close to rank with confidence."]}, "run_times": {"relaxation_and_ground_state": ["The learned potential PET-OMat, first guess at the structure, which DFT may not use (4 atoms): 12 s on 4 vCPUs (AMD EPYC).", "r²SCAN single point, 8 runs (spin-polarised): from 9 s (4 atoms, 120 k-points) to 42 s (8 atoms, 192 k-points, light settings) on 4 vCPUs (Intel Xeon), summing to 3.8 min.", "r²SCAN single point (8 atoms, 1,080 k-points, spin-polarised): 67 s on 16 vCPUs (Intel Xeon).", "r²SCAN relaxation (4 atoms, 420 k-points, spin-polarised, 5 steps): 30 s on 4 vCPUs (Intel Xeon 6975P-C).", "r²SCAN relaxation (4 atoms, 2,160 k-points, spin-polarised, 5 steps): 6 s on one H100 GPU.", "r²SCAN single point with band energies (8 atoms, 1,080 k-points, bands at 193 k-points, spin-polarised): 3.0 min on 4 vCPUs (Intel Xeon 6975P-C).", "Together these used 48 vCPU-minutes and 6 s of an H100."]}}